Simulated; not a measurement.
{"formula": "LuNiC2", "space_group": "Amm2", "property": "relaxed structure and ground state", "method": {"name": "LDA", "program": "dft", "in_general": "The crystal is relaxed with density functional theory in a plane-wave PAW code, using LDA, the local density approximation, with spin. DFT starts from a learned potential's guess (PET-MAD or PET-OMat) where that lies near the starting structure, and from the starting structure too where the guess goes far. A few collinear magnetic orders are tried wherever a moment survives, and the relaxation keeps the starting symmetry unless such an order lowers it. All this is at 0 K, for perfectly ordered crystals, without zero-point energy, spin–orbit coupling, a Hubbard U or long-range dispersion forces.", "caveats": ["Its PAW files were made for PBE, and in tests two programs' LDA formation energies typically differed by 0.01 eV per atom, and by 0.02 in oxides."]}, "values": {"volume_Å3_per_atom": 10.86, "density_g_per_cm3": 9.85, "formation_energy_eV_per_atom": -0.411, "band_gap_eV": 0.0, "magnetic_order": "none"}, "structure": {"cell": {"a": 3.374, "b": 4.42, "c": 5.823}, "sites": [["Lu", "2a", 0, 0, 0], ["Ni", "2b", 0.5, 0, 0.3901], ["C", "4e", 0.5, 0.1548, 0.7005]], "relaxed_in": "LDA", "starting_structure": "a calculated one from the Materials Project", "before_relaxation": {"space_group": "Amm2", "cell": {"a": 3.448, "b": 4.457, "c": 5.914}, "sites": [["Lu", "2a", 0, 0, 0], ["Ni", "2b", 0.5, 0, 0.3907], ["C", "4e", 0.5, 0.1541, 0.7007]]}}, "notes_on_the_results": {"notes": ["Relaxed LuNiC₂: space group Amm2, 4 atoms in the primitive cell, 10.86 Å³ per atom, 9.85 g/cm³", "Neighbours: Lu has 8 C (4 at 2.52 and 4 at 2.56 Å) and 6 Ni (2 at 2.83 and 4 at 2.85 Å). Ni has 4 C (2 at 1.88 and 2 at 1.93 Å) and 6 Lu (2 at 2.83 and 4 at 2.85 Å). C has 1 C at 1.37 Å, 2 Ni at 1.88 and 1.93 Å and 4 Lu (2 at 2.52 and 2 at 2.56 Å). The shortest Lu–Lu distance is 3.37 Å and Ni–Ni 3.37 Å.", "Formation energy: −0.411 eV per atom, from hcp Lu (space group P6_3/mmc), ferromagnetic fcc Ni (space group Fm-3m) and graphite (space group P6_3/mmc).", "Magnetism: no moments. No lower state came from starting with parallel spins.", "Band gap (LDA): none, so it is a metal. The density of states at the Fermi level, averaged over about 0.1 eV, is 0.26 per eV per atom."]}, "run_times": {"this_calculation": ["LDA single point, 4 runs (4 atoms): from 4 s (192 k-points, spin-polarised) to 11 s (672 k-points, spin-polarised, light settings) on 4 vCPUs, summing to 32 s.", "LDA relaxation (4 atoms, 900 k-points, 5 steps): 14 s on 4 vCPUs (Intel Xeon).", "LDA relaxation (4 atoms, 4,950 k-points, 5 steps): 15 s on 16 vCPUs (AMD EPYC).", "LDA single point with band energies (4 atoms, 972 k-points, bands at 726 k-points): 20 s on 4 vCPUs (Intel Xeon).", "Together these used 8.4 vCPU-minutes."]}}